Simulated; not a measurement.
{"material": "amorphous Al₆₅Ti₁₉Hf₁₆ oxide", "nominal_atomic_percent": {"Al": 24.3, "Hf": 5.98, "O": 62.62, "Ti": 7.1}, "how_its_cells_were_made": "The learned potential PET-MAD-S 1.6 cooled 6 melts of about 99 atoms (starting temperature 2700 to 3400 K) at 60 to 74 K/ps, with its pressure corrected to DFT's, to 45% of their starting temperature, and then to 300 K in a few ps. VASP, in r²SCAN+rVV10 without spin, then relaxed each glass's atoms and volume at 0 K. Springs kept the hot anions from pairing. So fast a quench leaves more disorder than a real glass has, and the composition may really crystallise or unmix.", "cell": "Number 5 of 6. One cell's values scatter about the glass's.", "atoms_in_the_cell": {"Al": 24, "Hf": 6, "O": 62, "Ti": 7}, "structure": {"method": "A learned potential's quench, last relaxed in r²SCAN+rVV10 by our DFT code.", "cubic_cell_side_angstrom": 10.35, "positions_angstrom": {"Al": [[4.48, 2.42, 5.21], [6.73, 4.46, 7.47], [6.76, 8.59, 1.32], [1.32, 7.04, 5.59], [4.9, 7.92, 6.63], [2.78, 8.93, 1.43], [7.31, 3.94, 4.11], [0.75, 7.41, 3.01], [0.19, 4.95, 8.71], [8.0, 7.19, 3.57], [0.0, 0.51, 7.05], [1.68, 4.17, 5.88], [0.53, 4.56, 2.99], [4.24, 5.23, 5.47], [8.4, 2.42, 9.37], [7.77, 9.94, 9.28], [3.27, 5.84, 1.64], [9.77, 9.45, 1.61], [4.82, 3.9, 3.13], [4.47, 5.34, 8.84], [7.83, 8.86, 6.4], [10.07, 7.92, 8.25], [4.6, 0.08, 10.01], [4.79, 7.46, 3.48]], "Hf": [[0.0, 1.67, 4.36], [7.86, 1.88, 6.43], [9.07, 5.7, 5.84], [2.62, 10.1, 4.53], [5.47, 3.34, 0.38], [8.17, 1.92, 2.04]], "O": [[6.25, 5.0, 9.34], [7.11, 7.29, 0.22], [3.53, 1.04, 5.79], [2.52, 5.84, 6.0], [3.0, 9.46, 10.12], [7.12, 2.22, 0.25], [0.57, 3.68, 4.53], [9.53, 3.68, 2.06], [1.87, 1.61, 0.34], [5.61, 3.93, 4.74], [6.5, 7.72, 2.84], [5.83, 1.59, 6.14], [4.4, 5.63, 3.16], [0.04, 6.58, 9.24], [0.87, 0.19, 5.48], [8.05, 7.53, 5.3], [1.05, 1.38, 8.33], [3.59, 9.09, 6.66], [8.04, 9.67, 0.72], [8.24, 2.38, 4.14], [1.5, 5.91, 2.23], [9.39, 3.87, 9.52], [2.44, 3.23, 7.15], [3.29, 3.77, 4.9], [1.12, 8.75, 1.92], [1.86, 1.5, 3.62], [3.79, 0.94, 8.54], [10.27, 7.33, 6.6], [9.64, 0.57, 2.71], [4.91, 6.89, 5.23], [3.87, 3.78, 1.65], [0.01, 9.61, 10.27], [3.6, 7.58, 2.12], [7.75, 4.03, 5.95], [3.76, 5.88, 10.32], [4.19, 3.51, 9.21], [9.49, 1.72, 0.39], [0.65, 9.38, 7.91], [6.84, 0.55, 2.76], [9.31, 7.94, 2.65], [7.85, 5.91, 7.56], [8.62, 0.89, 8.4], [4.5, 1.99, 3.41], [8.67, 10.32, 6.06], [0.22, 4.77, 6.93], [0.23, 6.18, 4.34], [3.1, 0.04, 2.37], [1.52, 3.36, 2.01], [4.57, 1.51, 0.82], [8.25, 8.47, 8.22], [6.02, 10.16, 8.97], [4.63, 9.31, 3.95], [1.48, 3.97, 9.54], [7.25, 2.91, 8.08], [6.5, 3.61, 2.38], [1.82, 8.18, 4.38], [5.26, 9.46, 1.11], [8.14, 5.46, 3.88], [6.12, 9.17, 6.53], [9.85, 2.12, 6.33], [5.2, 7.13, 8.22], [4.99, 4.85, 7.09]], "Ti": [[0.35, 3.06, 0.52], [1.4, 10.27, 9.44], [4.71, 0.22, 7.07], [2.57, 2.6, 8.72], [2.8, 2.01, 1.98], [6.89, 6.8, 8.93], [5.12, 0.26, 2.68]]}}, "density": {"method": "The volume that VASP's r²SCAN+rVV10 gave after the learned potential's quench.", "known_error": "It was 4% from the measured density (root mean square) in 45 oxide glasses and dense films.", "g_per_cm3": 4.56}, "thermal_conductivity": {"method": "Calculated by the harmonic theory of Allen and Feldman, in r²SCAN+rVV10 without spin, by our plane-wave PAW DFT code. That relaxed the cell's atoms again at its volume, to 0.003 eV/Å, and found its force constants by perturbation theory, at 500 eV and Γ. They were interpolated to 4×4×4 wavevectors, with the long-ranged forces of the Born charges. A mode's diffusivity sums its couplings to the others by the heat flux, and we gave that sum's delta function a Gaussian's standard deviation of 1.4 meV, which is four spacings of the lower half of the modes. The modes have Bose–Einstein statistics, and the structure is frozen at every temperature. Anharmonicity, the long free paths of sound waves, any electrons' heat and a film's interfaces are left out.", "known_error": "It usually reads low, and it failed its check on films. For about 55 bulk oxide glasses at room temperature, it gave a median 0.8 of the measured value, and 0.65 to 1.1 for eight in ten. About a quarter of those were measured as diffusivities, which we multiplied by our own heat capacities. For 19 oxide and nitride films the median was 0.8 too, but that range was 0.5 to 1.6, and it predicted the changes between one laboratory's films no better than assuming none. In–Zn and In–Ga–Zn oxides read 0.45 to 0.75, and no oxide of Hf or Zr could be checked. Other temperatures are nearly unchecked, and the cold values can be much lower still, as Si₃N₄'s was at 100 K.", "at_300_k_w_per_m_k": 1.11, "along_x_y_and_z_at_300_k_w_per_m_k": [1.1, 1.09, 1.13], "by_temperature_w_per_m_k": {"100 K": 0.427, "150 K": 0.666, "200 K": 0.857, "250 K": 1.0, "300 K": 1.11, "400 K": 1.24, "500 K": 1.32, "600 K": 1.37}}, "dielectric_response": {"method": "Perturbation theory in r²SCAN+rVV10 by our DFT code, on a shifted 2×2×2 mesh, with the ions' part from the harmonic modes at Γ. One soft mode can dominate that part in a cell.", "known_error": "These weren't themselves checked against measurements. In 356 oxide cells both constants were a median 2% above those of a method in VASP, whose static constant erred by about 25% against measured oxides. That one was 1.6 to 1.8 times too high for five of nine films with much La or Zr, and only 0.4 to 0.6 of the four highest measured constants, those of Nb₂O₅, SrTa₂O₆, LaLuO₃ and a bismuth borate.", "electronic_dielectric_constant": 3.57, "static_dielectric_constant": 12.7, "mean_born_charges_e": {"Al": 2.92, "Hf": 4.84, "O": -2.08, "Ti": 4.22}}, "run_times": ["r²SCAN+rVV10 relaxation, perturbation theory with a field and Allen–Feldman sums in our DFT code (99 atoms): 510 s on 16 vCPUs (AMD EPYC)."]}